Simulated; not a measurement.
{"formula": "Ca3Mg4", "space_group": "I4/mmm", "property": "optical response and colour of a metal", "method": {"name": "r²SCAN", "program": "dft", "known_error": "In our tests on 21 metals, its reflectance near 633 nm missed the measured one by 4 percentage points in the median, but by 19 to 28 in copper, TiN and AuAl₂, and in an earlier test by 38 in VN."}, "notes": ["The spectrum is that of independent particles, without local fields or spin–orbit coupling. The free electrons' damping isn't calculated, but taken as 0.1 eV. The transitions between bands are smeared by 0.1 eV, and their lifetimes, which would smooth peaks and dips, are left out.", "A reflectance is a flat surface's at normal incidence, and the colour is that of its mirror reflection in daylight. They and ε are means over polarisations. The film is free-standing and has that mean ε, and the sunlight is AM1.5G. The sphere is far smaller than the wavelength, and a value for a range is a mean over photon energy.", "The lowest plasmon is taken as the first energy at which ε₁ rises through zero with an ε₂ under 2, or under 5 if that zero is sharp. The strongest peak of energy loss can lie far higher. Over 8 eV ε₁ often grazes zero, so the plasmon can be many eV wide, and another zero could have counted. Its energy hasn't been tested against measurement."], "structure": {"cell": {"a": 3.721, "c": 30.558}, "sites": [["Ca", "2a", 0, 0, 0], ["Ca", "4e", 0, 0, 0.2992], ["Mg", "4e", 0, 0, 0.1269], ["Mg", "4e", 0, 0, 0.4264]], "relaxed_in": "r²SCAN", "starting_structure": "a calculated one from the Alexandria database"}, "values": {"unscreened_plasma_energy_of_free_electrons_eV": 5.09, "least_unscreened_plasma_energy_over_polarisations_eV": 4.92, "polarisation_of_plasmon_and_onset": "none, as they are those of the mean ε", "lowest_plasmon_eV": 9.68, "interband_onset_eV": null, "reflectance_percent": {"450 nm": 77, "550 nm": 77, "633 nm": 76, "650 nm": 75}, "permittivity_at_633_nm": {"ε1": -16, "ε2": 12}, "interband_ε2": {"0.5 eV": 54, "0.75 eV": 41, "1 eV": 35, "1.25 eV": 22, "1.5 eV": 18, "2 eV": 10, "3 eV": 2.7, "5 eV": 2.1}, "plasmonic_quality_−ε1/ε2_at_633_nm": 1.3, "colour_CIELAB": {"L*": 90, "a*": 0, "b*": 0, "C*": 1}, "sunlight_absorbed_by_an_opaque_piece_percent": 23, "daylight_through_a_10_nm_film_percent": 37, "width_of_hyperbolic_range_eV": 0.0, "absorption_of_a_small_sphere_in_water_um2_per_um3": {"400 to 700 nm": 25, "700 to 1350 nm": 4.2}, "mean_interband_ε2_from_800_to_2500_nm": 32}, "ground_state": {"method": "r²SCAN", "program": "dft", "energy_above_hull_meV_per_atom": 67, "magnetic_order": "none"}, "notes_on_the_results": {"notes": ["The free electrons' plasma energy is 5.09 eV (5.2 across c and 4.9 along c). With the transitions between bands, the lowest plasmon lies at 9.68 eV, where the mean ε₁ rises through zero and ε₂, with the free electrons' part, is 0.15.", "Up to 8 eV, the mean ε₂ of the transitions between bands has a local peak of 3.4 at 4.2 eV. It is already over 1 at 0.3 eV, the lowest energy that is looked at, so no onset is given. A clear window, in which it stays under 1 just above the plasmon, is looked for only where the plasmon lies under 5 eV.", "At 633 nm, depending on the polarisation, it reflects 78% across c and 71% along c, a contrast of 7 points.", "The absorption of a small sphere of it in water has no strong, clear peak between 0.5 and 5 eV, but rises to 173 μm² per μm³ by 5 eV. The sphere's plasmon needs ε₁ near −3.5 and a small ε₂.", "From 3.88 eV to 3.96 eV, ε₁ is negative for one polarisation and positive for another. But to count as hyperbolic it has to be larger in size than ε₂ in both, and no such range is 0.05 eV wide. Within that stretch it comes nearest at 3.92 eV, where ε is −3.1 + 2.5i across c and 0.05 + 4.0i along c."]}, "run_times": {"this_property": ["r²SCAN single point with independent-particle optics (7 atoms, 256 k-points, 128-point k-mesh for the optics, 110 bands, k·p interpolation between the k-points): 68 s on 4 vCPUs (AMD EPYC)."]}}